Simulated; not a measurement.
{"material": "amorphous Ge₃₄Te₄₀Se₂₆", "family": "infrared chalcogenide glasses", "design": {"base": "Se", "second": "Ge", "second_percent": 34, "third": "Te", "third_percent": 40, "fourth": null, "fourth_percent": 0}, "nominal_atomic_percent": {"Ge": 34.0, "Se": 26.0, "Te": 40.0}, "method": "One cell of this glass, which learned potentials quenched from the melt and DFT then relaxed. One cell's values scatter about the glass's. The melts were cooled under a load, which was chosen to bring six trial glasses near their measured densities. So fast a quench leaves more disorder than a real glass has, and the composition may really crystallise or unmix. VASP then calculated the cells in r²SCAN+rVV10 at one k-point, without spin. A cell counts as relaxed if no force is over 0.15 eV/Å. A learned potential proposes how the ions follow a strain or a field, and directions in which it slides are pinned. That can leave one cell's modulus a fifth too high. The moduli are Voigt's averages, an upper bound. Neighbours are counted within 0.4 Å of the sum of their covalent radii but not across four-membered rings, and their means are over the atoms. The mean bond length averages each kind of bond's median. The formation energy is from the elements' crystals and molecules, whose runs had their own cutoff and k-meshes, with no correction. The electrons' responses are plain r²SCAN's. The spectrum is of independent electrons on a finer mesh, with the empty bands raised by HSE06's shift. Tauc's line is fitted where α is 100,000 to 400,000 per cm. The index is at 1550 nm, from that spectrum alone. The index leaves out the defects' absorption, below the Tauc gap or under 0.25 eV in r²SCAN. A nearly gapless cell's index can be a fifth from the others'.", "check_against_measurements": {"summary": "Against measurements on chalcogenide films and glasses, this method's mean error, and its root-mean-square error in a change, were: density 3% low and 4% (32 cases, and 1 with no value); Young's modulus 14% low and 20% (32 cases); index 7% high and 11% (18 cases); dielectric constant κ 4% high and 24% (8 cases, and 2 with no value); Tauc gap 22% low and 29% (27 cases). Over amorphous materials of all sorts, they were 1% high and 2% for 50 bond lengths, and 1% high and 13% for 53 coordination numbers. Between like materials the Tauc gap did no better than predicting no change. There were too few cases to judge dielectric constant κ. No formation energy or thermal conductivity was compared.", "properties": {"density": {"bar": "met", "least_change_taken_as_resolved": "10%"}, "Young's modulus": {"bar": "missed, with an error in a change of 20%, against a bar of 13% and 44% for predicting no change", "least_change_taken_as_resolved": "22%"}, "refractive index": {"bar": "missed, with an error in a change of 11%, against a bar of 3.5% and 22% for predicting no change", "least_change_taken_as_resolved": "13%"}, "mean bond length": {"bar": "missed, with an error in a change of 2.7% among films, against a bar of 2% and 22% for predicting no change", "least_change_taken_as_resolved": "4%"}, "mean coordination number": {"bar": "missed, with an error in a change of 13% (15% among films), against a bar of 10% and 69% for predicting no change", "least_change_taken_as_resolved": "17%"}}, "failed": {"Tauc gap, between like materials": "an error in a change of 29%, against a bar of 9% and 24% for predicting no change"}}, "atoms_in_the_cell": {"Ge": 34, "Se": 26, "Te": 40}, "density_g_per_cm3": 4.949, "youngs_modulus_gpa": 19.459, "mean_coordination": 2.7, "mean_bond_length_angstrom": 2.535, "formation_energy_ev_per_atom": -0.051, "static_dielectric_constant": 14.629, "refractive_index": 3.452, "tauc_gap_ev": 0.633, "bulk_modulus_gpa": 15.488, "shear_modulus_gpa": 7.539, "electronic_dielectric_constant": 10.182, "hse06_gap_between_levels_at_gamma_ev": 0.951, "failures": [], "structure_from_the_learned_potential": {"cubic_cell_side_angstrom": 14.76, "positions_angstrom": {"Ge": [[11.731, 9.283, 8.745], [9.925, 2.576, 14.62], [1.687, 1.246, 8.958], [3.028, 0.791, 12.318], [4.814, 8.414, 3.712], [1.96, 4.931, 12.646], [9.492, 2.695, 7.852], [8.0, 8.434, 10.562], [12.746, 4.806, 8.285], [2.892, 12.695, 2.046], [3.481, 11.429, 5.442], [8.196, 7.415, 3.188], [12.359, 1.941, 2.399], [10.205, 14.74, 5.838], [2.845, 10.416, 1.071], [3.866, 2.634, 1.49], [12.745, 7.056, 6.023], [5.057, 9.976, 8.365], [6.654, 10.288, 1.179], [7.454, 3.097, 11.977], [3.479, 2.236, 5.414], [12.968, 7.644, 10.253], [5.877, 7.59, 5.878], [10.868, 9.889, 1.87], [0.52, 7.444, 11.187], [6.692, 5.142, 8.73], [5.361, 12.719, 13.591], [13.835, 10.71, 11.265], [11.947, 13.109, 3.629], [3.772, 13.225, 7.17], [9.553, 0.794, 11.603], [0.442, 3.314, 3.116], [8.262, 10.175, 13.895], [1.011, 12.692, 13.753]], "Se": [[7.721, 3.461, 14.319], [6.853, 9.491, 6.886], [7.068, 3.146, 7.609], [6.831, 12.923, 0.937], [2.552, 13.183, 11.965], [9.639, 3.138, 11.016], [10.27, 0.356, 13.798], [13.38, 2.473, 4.469], [1.992, 5.714, 10.371], [7.755, 6.286, 5.219], [2.405, 1.561, 3.306], [8.516, 7.989, 12.854], [5.24, 10.788, 3.793], [9.657, 2.188, 5.369], [0.771, 10.514, 14.691], [11.195, 5.311, 6.573], [12.091, 5.466, 10.502], [3.761, 1.443, 10.137], [12.406, 9.025, 12.196], [13.135, 11.204, 9.029], [12.931, 2.464, 8.135], [6.116, 7.396, 1.955], [10.009, 2.319, 2.223], [11.699, 9.158, 6.352], [12.832, 14.42, 1.834], [1.527, 14.192, 0.746]], "Te": [[4.977, 4.25, 4.764], [8.88, 14.646, 8.157], [5.323, 12.443, 9.084], [4.633, 10.004, 14.012], [1.556, 9.822, 10.987], [7.525, 11.929, 12.106], [2.794, 9.521, 7.054], [6.172, 2.863, 2.708], [8.809, 6.584, 8.928], [11.615, 4.217, 13.63], [1.293, 5.505, 4.47], [12.642, 13.859, 6.033], [5.141, 0.458, 6.26], [1.342, 13.587, 8.046], [0.107, 6.494, 13.599], [10.453, 11.401, 14.586], [6.935, 0.591, 11.386], [1.121, 2.38, 13.111], [9.34, 13.31, 3.831], [14.67, 6.51, 7.7], [12.966, 10.767, 3.113], [11.241, 7.619, 0.644], [4.87, 1.234, 14.113], [1.663, 3.034, 7.044], [2.386, 8.417, 2.723], [4.204, 5.523, 13.845], [5.359, 8.598, 10.537], [5.16, 13.921, 2.631], [8.853, 9.913, 3.556], [10.097, 5.865, 2.405], [13.436, 12.904, 12.632], [9.493, 10.402, 9.695], [2.821, 5.06, 1.412], [13.624, 3.623, 0.791], [10.906, 14.08, 9.962], [4.52, 6.149, 7.546], [14.362, 2.137, 10.342], [13.7, 6.715, 3.607], [5.748, 4.835, 11.146], [1.468, 12.486, 4.194]]}}, "structure_relaxed_by_dft": {"cubic_cell_side_angstrom": 14.782, "positions_angstrom": {"Ge": [[11.723, 9.233, 8.787], [9.98, 2.425, 14.646], [1.68, 1.295, 8.993], [3.048, 0.805, 12.345], [4.821, 8.459, 3.655], [2.049, 4.953, 12.719], [9.332, 2.733, 7.757], [7.973, 8.437, 10.618], [12.618, 4.714, 8.397], [2.868, 12.744, 1.989], [3.53, 11.5, 5.413], [8.205, 7.359, 3.136], [12.455, 1.943, 2.381], [10.118, 14.762, 5.794], [2.849, 10.472, 1.012], [3.854, 2.65, 1.486], [12.685, 6.935, 6.065], [5.068, 10.041, 8.353], [6.689, 10.391, 1.207], [7.505, 3.148, 11.995], [3.523, 2.247, 5.428], [13.054, 7.625, 10.241], [5.869, 7.662, 5.859], [11.027, 9.85, 1.883], [0.572, 7.44, 11.212], [6.637, 5.203, 8.796], [5.348, 12.77, 13.585], [13.842, 10.747, 11.198], [12.022, 13.14, 3.624], [3.819, 13.272, 7.155], [9.516, 0.719, 11.629], [0.456, 3.398, 3.174], [8.305, 10.222, 13.962], [1.012, 12.728, 13.711]], "Se": [[7.825, 3.449, 14.348], [6.87, 9.563, 6.874], [6.877, 3.076, 7.882], [6.864, 13.008, 0.88], [2.589, 13.22, 11.957], [9.685, 3.059, 10.996], [10.121, 0.184, 13.844], [13.387, 2.518, 4.485], [2.134, 5.764, 10.449], [7.784, 6.368, 5.253], [2.361, 1.604, 3.342], [8.374, 8.004, 12.946], [5.221, 10.864, 3.693], [9.192, 2.063, 5.311], [0.782, 10.54, 14.604], [11.139, 5.158, 6.588], [11.995, 5.519, 10.567], [3.757, 1.507, 10.174], [12.525, 9.025, 12.216], [13.085, 11.215, 8.971], [12.864, 2.384, 8.292], [6.13, 7.384, 1.906], [10.082, 2.229, 2.224], [11.647, 9.039, 6.394], [12.93, 14.432, 1.842], [1.537, 14.255, 0.663]], "Te": [[5.055, 4.243, 4.786], [8.882, 14.722, 8.153], [5.369, 12.498, 9.083], [4.684, 10.06, 14.016], [1.522, 9.854, 10.878], [7.562, 11.985, 12.166], [2.804, 9.592, 7.044], [6.169, 2.861, 2.684], [8.802, 6.584, 8.989], [11.777, 3.826, 13.493], [1.342, 5.624, 4.514], [12.593, 14.01, 6.034], [5.213, 0.465, 6.256], [1.366, 13.661, 8.049], [0.179, 6.533, 13.649], [10.611, 11.309, 14.591], [6.892, 0.666, 11.377], [1.163, 2.421, 13.213], [9.407, 13.253, 3.809], [14.583, 6.343, 7.752], [13.101, 10.811, 3.141], [11.282, 7.572, 0.656], [4.917, 1.309, 14.113], [1.735, 3.1, 7.108], [2.379, 8.494, 2.676], [4.265, 5.577, 13.98], [5.358, 8.673, 10.54], [5.144, 13.926, 2.613], [8.951, 9.825, 3.484], [10.146, 5.816, 2.407], [13.497, 12.978, 12.506], [9.541, 10.38, 9.859], [2.812, 5.08, 1.467], [13.673, 3.711, 0.816], [10.868, 14.037, 9.988], [4.514, 6.208, 7.534], [14.388, 2.161, 10.437], [13.763, 6.782, 3.697], [5.762, 4.916, 11.243], [1.501, 12.611, 4.2]]}}, "run_times": ["melt and quench on a learned NEP in LAMMPS, and an anneal on PET-MAD-S 1.6, 6 runs (100 atoms): 682 to 1,798 s each on 4 vCPUs (AMD EPYC, Intel Xeon).", "r²SCAN+rVV10 relaxation in VASP, 6 runs (100 atoms): 418 to 1,902 s each on 16 vCPUs (AMD EPYC, Intel Xeon).", "r²SCAN response to a field in VASP, 4 runs (100 atoms): 1,460 to 2,860 s each on 16 vCPUs (AMD EPYC, Intel Xeon).", "r²SCAN+rVV10 force constants in VASP, 4 runs (100 atoms): 456 to 857 s each on 16 vCPUs (AMD EPYC).", "r²SCAN+rVV10 elastic constants in VASP, 6 runs (100 atoms): 778 to 1,142 s each on 16 vCPUs (AMD EPYC, Intel Xeon).", "HSE06 levels in VASP, 4 runs (100 atoms): 189 to 277 s each on 16 vCPUs (AMD EPYC, Intel Xeon).", "r²SCAN optical spectrum in VASP, 4 runs (100 atoms): 441 to 897 s each on 16 vCPUs (AMD EPYC, Intel Xeon)."]}